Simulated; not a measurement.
{"material": "amorphous Si₀.₈Sc₀.₂O₁.₆₃N₀.₁₈ on monolayer WS₂", "family": "amorphous insulators on monolayer channels", "design": {"channel": "WS2", "host": "Si", "guest": "Sc", "share": 0.2, "nitrogen": 0.1}, "what": "one periodic stack of amorphous Si₀.₈Sc₀.₂O₁.₆₃N₀.₁₈ and monolayer WS₂, with two interfaces", "formula": "Sc9W12H8N9O76S24Si36", "method": "A stack is periodic, with one perfect trigonal prismatic sheet of 12 formula units between the two faces of a film of the insulator. The film was melted and quenched alone by the learned potential PET-MAD, with every mass set to 25 u, and four hydrogens on each face, which extra anions balance (two H₂O in an oxide). Restraints kept it within 21 Å, the anions apart, and each hydrogen on an anion near its face. That potential, with D3's dispersion, laid the sheet on the film and set the stack's height. Then r²SCAN+rVV10 relaxed its atoms for up to about eight steps at Γ, and r²SCAN at one other k-point lined up the sheet and the film's middle by the potentials at their atoms. The insulator's edges are medians over 6 cells of the glass alone, which PET-MAD quenched and r²SCAN relaxed. They are from PBE0 with 1/ε∞ of exact exchange, in one snapshot of PET-MAD's zero-point and 300 K vibrations. The sheet is cut from the 2H crystal, as r²SCAN+rVV10 relaxes that. Its edges are the free sheet's in HSE06, each moved as spin–orbit coupling moves r²SCAN's. The code is our DFT code, but for the crystal, the spin–orbit shifts and the glass's ε∞, which are VASP's.", "check_against_measurements": {"summary": "This method failed its check, against 20 barriers for holes by photoemission on MoS₂ and WS₂ of one or more layers. A change of insulator was 1.31 eV off (root mean square), where 0.5 was allowed and predicting no change gives 1.28. The values were 1.0 eV off, and the worst, one each of TiO₂ and ZnO, 2.5 eV. Three changes of channel on silica were 0.95 eV off, against 0.57. Six conduction edges by internal photoemission were from 0.4 eV too low to 1.4 eV too high. These figures are from before hydrogen was tethered to the anions in the melt. The channel's gap, which the barrier for electrons subtracts, is unchecked, as are the density, the permittivity and the bonds.", "properties": {}}, "caveats": ["The barriers rest on the dipoles of the film's faces, which the potential and the assumed amount of hydrogen set, and the standard errors leave that out. The potential feels no long-range field, and nothing keeps a film unpolarised. So a stack's barriers are for the film's middle, between faces whose own can differ by 2 eV. An insulator that is grown on a sheet may meet it quite differently, and its screening of the sheet's gap isn't included.", "A stack has a gap if r²SCAN gives it over 0.3 eV at its one k-point. The others are averaged in, and the mean is unsound if they are the majority.", "By our own rule, a cell is partly crystallised if its cations' strongest Bragg peak is over half a perfect crystal's. Glassy ones have 0.15 to 0.4 of it, and some lie between.", "The hybrid's gaps of these glasses can miss those of real films by about 2 eV either way. Silica's is 9.9 eV against a measured 8.9 (Afanas'ev and Stesmans, 2000).", "The quick quench leaves defects in some films, such as molecules of water, or silicon with under four anions."], "against_photoemission": "This very pair wasn't compared. In the check's SiO₂ on monolayer WS₂, the barrier for holes is 0.97 eV above one group's measured value. In the check's SiO₂ on multilayer WS₂, the insulator's conduction edge over the channel's valence edge is 0.59 eV above one group's measured value, and the barrier for holes is 0.85 eV above one group's measured value. Nitrogen moves the valence edge, and this design may miss by another amount.", "this_stack": {"electron_barrier_ev": 2.626, "hole_barrier_ev": 2.701, "r2scan_gap_at_one_k_point_ev": 2.456}, "mean_of_all_stacks": {"electron_barrier_ev": 2.322, "hole_barrier_ev": 3.002, "percent_with_a_gap": 93.75}, "partly_crystallised": false, "strongest_bragg_peak_of_the_cations": 0.172, "closest_pair_across_without_hydrogen": {"atoms": "S–O", "angstrom": 2.88}, "hydrogens_on_no_anion": 0, "oxygens_with_two_or_more_hydrogens": 1, "silicons_with_under_four_anions": 1, "quench_ps": 13.8, "structure_from_learned_potential": {"lattice_angstrom": [[10.97, 0.0, 0.0], [-5.485, 9.5, 0.0], [0.0, 0.0, 26.827]], "sites_fractional": [["W", 0.1819, 0.6734, 0.0455], ["S", 0.8502, 0.3403, 0.9875], ["S", 0.8491, 0.3406, 0.1039], ["W", 0.3494, 0.0079, 0.0457], ["S", 0.0155, 0.674, 0.9874], ["S", 0.0158, 0.674, 0.1037], ["W", 0.184, 0.1744, 0.0468], ["S", 0.8492, 0.8408, 0.9879], ["S", 0.8509, 0.8431, 0.1037], ["W", 0.35, 0.5071, 0.0466], ["S", 0.0195, 0.1754, 0.9889], ["S", 0.016, 0.1741, 0.1047], ["W", 0.5167, 0.8399, 0.0458], ["S", 0.1839, 0.5071, 0.9879], ["S", 0.183, 0.5086, 0.1042], ["W", 0.5162, 0.3398, 0.0459], ["S", 0.1824, 0.0083, 0.9879], ["S", 0.1829, 0.0064, 0.1044], ["W", 0.6841, 0.6743, 0.0465], ["S", 0.3499, 0.3408, 0.9882], ["S", 0.3512, 0.3414, 0.1047], ["W", 0.8507, 0.0082, 0.0459], ["S", 0.5178, 0.6723, 0.9891], ["S", 0.5172, 0.6748, 0.1046], ["W", 0.6829, 0.1736, 0.0456], ["S", 0.3496, 0.8411, 0.9876], ["S", 0.3493, 0.8405, 0.1034], ["W", 0.8498, 0.507, 0.0456], ["S", 0.5159, 0.1737, 0.9874], ["S", 0.5164, 0.1735, 0.1038], ["W", 0.0161, 0.8409, 0.0458], ["S", 0.683, 0.5076, 0.9878], ["S", 0.6832, 0.506, 0.1038], ["W", 0.0167, 0.3407, 0.0463], ["S", 0.6829, 0.0062, 0.9876], ["S", 0.6829, 0.007, 0.1037], ["O", 0.9629, 0.5155, 0.3342], ["Si", 0.5239, 0.6225, 0.4246], ["Si", 0.2903, 0.4552, 0.3537], ["O", 0.39, 0.3907, 0.7868], ["O", 0.4181, 0.2079, 0.499], ["Sc", 0.1974, 0.2309, 0.8033], ["Si", 0.5842, 0.2437, 0.3559], ["O", 0.1311, 0.0262, 0.5811], ["O", 0.6504, 0.7143, 0.2783], ["Si", 0.8275, 0.5347, 0.3308], ["Si", 0.5893, 0.299, 0.7209], ["Si", 0.82, 0.962, 0.669], ["O", 0.187, 0.2395, 0.492], ["O", 0.3885, 0.4832, 0.4039], ["Si", 0.2083, 0.1848, 0.6063], ["O", 0.6889, 0.3785, 0.3221], ["O", 0.8915, 0.101, 0.8914], ["Si", 0.8857, 0.3555, 0.5344], ["Si", 0.2027, 0.6283, 0.7778], ["Si", 0.7823, 0.1812, 0.719], ["Si", 0.1179, 0.7665, 0.6919], ["O", 0.5084, 0.6641, 0.8073], ["O", 0.4463, 0.7405, 0.8957], ["O", 0.2204, 0.9338, 0.6975], ["N", 0.8654, 0.9132, 0.7225], ["O", 0.5762, 0.3, 0.8699], ["Si", 0.9624, 0.9386, 0.5669], ["O", 0.3385, 0.3136, 0.58], ["O", 0.1739, 0.1248, 0.7448], ["N", 0.2424, 0.2981, 0.3274], ["O", 0.3553, 0.6452, 0.6621], ["O", 0.8857, 0.3167, 0.4018], ["O", 0.939, 0.0387, 0.5265], ["O", 0.6879, 0.2424, 0.6961], ["N", 0.8939, 0.7682, 0.5488], ["Sc", 0.5178, 0.4148, 0.6145], ["O", 0.1476, 0.0851, 0.8529], ["O", 0.1901, 0.9948, 0.4755], ["O", 0.6107, 0.7108, 0.3746], ["O", 0.5631, 0.622, 0.6176], ["O", 0.7083, 0.9767, 0.4431], ["O", 0.0632, 0.5248, 0.8107], ["O", 0.9595, 0.732, 0.7075], ["Si", 0.5665, 0.7451, 0.8617], ["Si", 0.0899, 0.9189, 0.8494], ["N", 0.1398, 0.7055, 0.6364], ["N", 0.9198, 0.9226, 0.2553], ["Si", 0.635, 0.0197, 0.8163], ["O", 0.8823, 0.2927, 0.5893], ["O", 0.8123, 0.3141, 0.8368], ["O", 0.7942, 0.5432, 0.8509], ["Si", 0.2244, 0.7613, 0.5799], ["O", 0.9745, 0.2805, 0.3133], ["Sc", 0.3554, 0.8534, 0.8712], ["Si", 0.0194, 0.1763, 0.4909], ["O", 0.6264, 0.8285, 0.5289], ["O", 0.0862, 0.4263, 0.6536], ["Sc", 0.3439, 0.9863, 0.5121], ["Si", 0.2808, 0.1793, 0.3532], ["O", 0.8694, 0.9284, 0.6167], ["Si", 0.2754, 0.0978, 0.7096], ["O", 0.524, 0.0397, 0.8474], ["O", 0.6627, 0.3728, 0.7741], ["O", 0.7823, 0.6961, 0.1983], ["Si", 0.9939, 0.3938, 0.3559], ["N", 0.686, 0.0444, 0.7581], ["Sc", 0.6731, 0.6782, 0.545], ["O", 0.1405, 0.7686, 0.5295], ["O", 0.9369, 0.5219, 0.5398], ["O", 0.3891, 0.5895, 0.3163], ["Si", 0.9679, 0.68, 0.522], ["O", 0.3152, 0.7626, 0.8073], ["Si", 0.5696, 0.8702, 0.4811], ["Si", 0.7948, 0.6902, 0.8501], ["O", 0.3102, 0.2091, 0.4122], ["O", 0.9325, 0.8196, 0.8745], ["Si", 0.2683, 0.1615, 0.4687], ["O", 0.5562, 0.8697, 0.3171], ["Si", 0.9284, 0.8188, 0.7502], ["O", 0.608, 0.2809, 0.4153], ["N", 0.6819, 0.9066, 0.8378], ["O", 0.754, 0.0943, 0.2709], ["Sc", 0.0343, 0.1313, 0.3129], ["O", 0.0574, 0.8703, 0.79], ["O", 0.9746, 0.1199, 0.4331], ["Si", 0.2001, 0.5844, 0.6363], ["Sc", 0.6769, 0.835, 0.7597], ["O", 0.9149, 0.3119, 0.7483], ["O", 0.135, 0.0376, 0.3393], ["O", 0.6592, 0.6744, 0.8807], ["O", 0.6345, 0.1201, 0.356], ["O", 0.5246, 0.6229, 0.7199], ["O", 0.0329, 0.2727, 0.8273], ["Sc", 0.604, 0.3795, 0.4872], ["Si", 0.5475, 0.7173, 0.3207], ["O", 0.4732, 0.7238, 0.4508], ["O", 0.1544, 0.6726, 0.7284], ["N", 0.8591, 0.1369, 0.6713], ["O", 0.2398, 0.6178, 0.5764], ["O", 0.3607, 0.9135, 0.5771], ["O", 0.5806, 0.401, 0.6809], ["O", 0.2654, 0.5269, 0.7604], ["Si", 0.7973, 0.7367, 0.2568], ["Si", 0.4172, 0.538, 0.7679], ["Si", 0.7061, 0.3817, 0.832], ["Si", 0.8396, 0.977, 0.4138], ["O", 0.4336, 0.165, 0.732], ["Sc", 0.7214, 0.1885, 0.438], ["Si", 0.6875, 0.0258, 0.3242], ["O", 0.9706, 0.2925, 0.5015], ["O", 0.6398, 0.8531, 0.6729], ["O", 0.5042, 0.9737, 0.4803], ["O", 0.1936, 0.8773, 0.8767], ["Si", 0.9566, 0.3584, 0.8053], ["O", 0.915, 0.653, 0.4641], ["O", 0.1586, 0.4725, 0.3722], ["O", 0.4264, 0.1802, 0.3352], ["N", 0.6407, 0.596, 0.46], ["O", 0.7351, 0.2912, 0.5039], ["O", 0.7886, 0.7268, 0.7896], ["O", 0.8161, 0.0119, 0.3552], ["O", 0.7997, 0.6029, 0.3792], ["O", 0.2816, 0.1756, 0.6575], ["O", 0.8603, 0.8451, 0.4226], ["Si", 0.9755, 0.2686, 0.6315], ["O", 0.0783, 0.2159, 0.6101], ["O", 0.8499, 0.6427, 0.2856], ["Si", 0.5184, 0.686, 0.6638], ["O", 0.6326, 0.4743, 0.5523], ["Si", 0.8047, 0.6776, 0.4312], ["H", 0.0078, 0.9336, 0.2381], ["H", 0.8756, 0.9579, 0.2294], ["H", 0.7319, 0.599, 0.1879], ["H", 0.8362, 0.1896, 0.2775], ["H", 0.9745, 0.1993, 0.8563], ["H", 0.5304, 0.1982, 0.8662], ["H", 0.8428, 0.1337, 0.9127], ["H", 0.8157, 0.0156, 0.8736]]}, "structure_after_r2scan": {"lattice_angstrom": [[10.97, 0.0, 0.0], [-5.485, 9.5, 0.0], [0.0, 0.0, 26.827]], "sites_fractional": [["W", 0.2185, 0.7002, 0.0458], ["S", 0.8862, 0.3668, 0.9874], ["S", 0.886, 0.3674, 0.1047], ["W", 0.3857, 0.0346, 0.0461], ["S", 0.0518, 0.7005, 0.9872], ["S", 0.0525, 0.7008, 0.1043], ["W", 0.2201, 0.2013, 0.0464], ["S", 0.8856, 0.8679, 0.9876], ["S", 0.8879, 0.8695, 0.1044], ["W", 0.3866, 0.5343, 0.0464], ["S", 0.0545, 0.2021, 0.9882], ["S", 0.0531, 0.2011, 0.1049], ["W", 0.5524, 0.8664, 0.0463], ["S", 0.2197, 0.5336, 0.9876], ["S", 0.2197, 0.5348, 0.1047], ["W", 0.5523, 0.3667, 0.0457], ["S", 0.2194, 0.0352, 0.9874], ["S", 0.2192, 0.0339, 0.1047], ["W", 0.7203, 0.7013, 0.0468], ["S", 0.3861, 0.3678, 0.9874], ["S", 0.3869, 0.3676, 0.1047], ["W", 0.8867, 0.0348, 0.0461], ["S", 0.5547, 0.7002, 0.9888], ["S", 0.553, 0.7008, 0.1053], ["W", 0.7191, 0.2009, 0.0463], ["S", 0.3856, 0.8681, 0.9877], ["S", 0.3853, 0.867, 0.1043], ["W", 0.8864, 0.5337, 0.0459], ["S", 0.5526, 0.2004, 0.9875], ["S", 0.5523, 0.2007, 0.1046], ["W", 0.0529, 0.8679, 0.0458], ["S", 0.7196, 0.5347, 0.9876], ["S", 0.719, 0.532, 0.1039], ["W", 0.0531, 0.3678, 0.0464], ["S", 0.7183, 0.0335, 0.9881], ["S", 0.7192, 0.0339, 0.1046], ["O", 0.9454, 0.5021, 0.333], ["Si", 0.5089, 0.6124, 0.4265], ["Si", 0.2759, 0.4451, 0.3551], ["O", 0.3826, 0.3843, 0.7832], ["O", 0.4035, 0.1977, 0.5017], ["Sc", 0.1875, 0.2266, 0.7966], ["Si", 0.5679, 0.2311, 0.3583], ["O", 0.1237, 0.0242, 0.5793], ["O", 0.6421, 0.7143, 0.2809], ["Si", 0.8097, 0.5212, 0.331], ["Si", 0.578, 0.2931, 0.7213], ["Si", 0.8102, 0.9563, 0.6679], ["O", 0.174, 0.2318, 0.4918], ["O", 0.3708, 0.475, 0.4063], ["Si", 0.2014, 0.1844, 0.6035], ["O", 0.6706, 0.3652, 0.324], ["O", 0.8984, 0.0997, 0.8898], ["Si", 0.8753, 0.348, 0.5344], ["Si", 0.1985, 0.6282, 0.7776], ["Si", 0.7696, 0.1748, 0.7186], ["Si", 0.1109, 0.763, 0.6901], ["O", 0.5028, 0.6566, 0.808], ["O", 0.4427, 0.7354, 0.8963], ["O", 0.2076, 0.9323, 0.6909], ["N", 0.8556, 0.9051, 0.7207], ["O", 0.5732, 0.2979, 0.8712], ["Si", 0.9534, 0.9333, 0.566], ["O", 0.3229, 0.3216, 0.5775], ["O", 0.163, 0.1272, 0.7353], ["N", 0.2281, 0.287, 0.33], ["O", 0.3464, 0.6396, 0.6612], ["O", 0.8713, 0.3064, 0.4021], ["O", 0.927, 0.0317, 0.5257], ["O", 0.6737, 0.2344, 0.6955], ["N", 0.8855, 0.7621, 0.5487], ["Sc", 0.4993, 0.4016, 0.6161], ["O", 0.1409, 0.0836, 0.8467], ["O", 0.1765, 0.9861, 0.476], ["O", 0.5963, 0.6993, 0.3765], ["O", 0.5529, 0.613, 0.6187], ["O", 0.6984, 0.9673, 0.4447], ["O", 0.0541, 0.5236, 0.8079], ["O", 0.951, 0.7229, 0.7061], ["Si", 0.5624, 0.7397, 0.8621], ["Si", 0.0865, 0.9176, 0.8456], ["N", 0.1296, 0.6956, 0.6355], ["N", 0.9243, 0.911, 0.2598], ["Si", 0.6304, 0.0145, 0.8168], ["O", 0.8767, 0.287, 0.5891], ["O", 0.8074, 0.3097, 0.8362], ["O", 0.7911, 0.5395, 0.8494], ["Si", 0.2125, 0.7493, 0.5788], ["O", 0.9572, 0.2658, 0.3142], ["Sc", 0.352, 0.8505, 0.8724], ["Si", 0.0067, 0.168, 0.4897], ["O", 0.6167, 0.8202, 0.5304], ["O", 0.0783, 0.4189, 0.6544], ["Sc", 0.3313, 0.9761, 0.5121], ["Si", 0.267, 0.1686, 0.3556], ["O", 0.8585, 0.9215, 0.6154], ["Si", 0.2693, 0.0964, 0.7044], ["O", 0.5214, 0.0353, 0.8489], ["O", 0.6512, 0.3624, 0.7748], ["O", 0.767, 0.7002, 0.1993], ["Si", 0.9778, 0.3821, 0.3557], ["N", 0.6784, 0.0389, 0.7583], ["Sc", 0.6625, 0.67, 0.5477], ["O", 0.1298, 0.7592, 0.5285], ["O", 0.9265, 0.5142, 0.54], ["O", 0.3772, 0.5767, 0.317], ["Si", 0.9567, 0.6714, 0.5218], ["O", 0.3126, 0.757, 0.8089], ["Si", 0.5597, 0.8626, 0.4826], ["Si", 0.791, 0.6861, 0.8487], ["O", 0.302, 0.2032, 0.4142], ["O", 0.9301, 0.818, 0.8713], ["Si", 0.2561, 0.1529, 0.4701], ["O", 0.5361, 0.8574, 0.321], ["Si", 0.9199, 0.8115, 0.7481], ["O", 0.5931, 0.2698, 0.4175], ["N", 0.6765, 0.9003, 0.8372], ["O", 0.7283, 0.0777, 0.2718], ["Sc", 0.0198, 0.1209, 0.3151], ["O", 0.0531, 0.868, 0.7863], ["O", 0.9634, 0.1104, 0.4318], ["Si", 0.1906, 0.5758, 0.6357], ["Sc", 0.6688, 0.8293, 0.7595], ["O", 0.9034, 0.3091, 0.7463], ["O", 0.1199, 0.027, 0.3431], ["O", 0.657, 0.6702, 0.8803], ["O", 0.62, 0.1088, 0.3586], ["O", 0.5167, 0.6222, 0.7199], ["O", 0.029, 0.2725, 0.8238], ["Sc", 0.5907, 0.3703, 0.4893], ["Si", 0.5335, 0.7077, 0.3228], ["O", 0.4612, 0.7162, 0.4527], ["O", 0.1602, 0.6835, 0.7285], ["N", 0.8464, 0.1301, 0.671], ["O", 0.2272, 0.6056, 0.5755], ["O", 0.3501, 0.9007, 0.5759], ["O", 0.5707, 0.3991, 0.6826], ["O", 0.2587, 0.5241, 0.7604], ["Si", 0.7857, 0.7312, 0.2585], ["Si", 0.4105, 0.5345, 0.7677], ["Si", 0.7004, 0.3764, 0.8322], ["Si", 0.8266, 0.9659, 0.4142], ["O", 0.4212, 0.1576, 0.7312], ["Sc", 0.7087, 0.1784, 0.4396], ["Si", 0.6694, 0.013, 0.3261], ["O", 0.9569, 0.2836, 0.5002], ["O", 0.6302, 0.8488, 0.6714], ["O", 0.4971, 0.9689, 0.4814], ["O", 0.1928, 0.8806, 0.8734], ["Si", 0.9492, 0.3565, 0.803], ["O", 0.9004, 0.6414, 0.4644], ["O", 0.143, 0.4634, 0.3714], ["O", 0.4102, 0.1656, 0.3372], ["N", 0.627, 0.5853, 0.4611], ["O", 0.7234, 0.284, 0.5052], ["O", 0.7825, 0.7207, 0.7882], ["O", 0.7991, 0.9984, 0.3558], ["O", 0.7863, 0.5924, 0.3794], ["O", 0.2947, 0.18, 0.6509], ["O", 0.8475, 0.8342, 0.4229], ["Si", 0.9659, 0.2616, 0.6324], ["O", 0.0668, 0.204, 0.6132], ["O", 0.8281, 0.6258, 0.2851], ["Si", 0.5097, 0.6819, 0.6636], ["O", 0.6191, 0.4646, 0.5543], ["Si", 0.7899, 0.666, 0.4316], ["H", 0.0161, 0.9079, 0.261], ["H", 0.92, 0.9444, 0.2245], ["H", 0.7102, 0.6056, 0.1872], ["H", 0.8107, 0.1723, 0.2757], ["H", 0.9764, 0.2009, 0.8533], ["H", 0.5257, 0.1961, 0.8679], ["H", 0.8448, 0.1284, 0.9103], ["H", 0.8257, 0.0129, 0.8727]]}, "definitions": "The barrier for holes is the channel's valence edge less the insulator's, and that for electrons is the insulator's conduction edge less the channel's. By our own rule, the glass's valence edge passes over one filled level for every 20 anions, which in oxides usually puts it 0.2 to 0.7 eV under the highest, and with nitrogen can put it further. Its conduction edge passes over up to as many empty levels that are spread over fewer than ten atoms.", "run_times": ["r²SCAN and HSE06 on the channel in our DFT code, 2 runs (3 to 12 atoms): 22 to 28 s each on 16 vCPUs (AMD EPYC, Intel Xeon).", "melt, quench and vibrations of the glass with PET-MAD, 6 runs (115 atoms): 2,435 to 3,350 s each on 4 vCPUs (AMD EPYC).", "r²SCAN relaxation of the glass in our DFT code, 6 runs (115 atoms): 192 to 335 s each on 16 vCPUs (AMD EPYC, Intel Xeon).", "levels of the glass in our DFT code, once with HSE06 and twice with dielectric-dependent PBE0, 6 runs (115 atoms): 290 to 438 s each on 16 vCPUs (AMD EPYC, Intel Xeon).", "melt and quench of the film with PET-MAD, 16 runs (138 atoms): 1,640 to 3,839 s each on 4 vCPUs (AMD EPYC).", "relaxation of the sheet on the film with PET-MAD and D3, 16 runs (174 atoms): 450 to 1,031 s each on 4 vCPUs (AMD EPYC).", "r²SCAN+rVV10 relaxation of the stack in our DFT code, 16 runs (174 atoms): 57 to 226 s each on 16 vCPUs (AMD EPYC, Intel Xeon)."]}